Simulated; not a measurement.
{"guest": "Hf", "face": "Ru(10-15)", "about": "Hf in place of Ru, from the face inwards. That bears on whether it gathers at the face of a growing film of Ru, or is buried in it. The face was cut from the crystal with a = 2.71, c = 4.28 Å. It has narrow (0001) terraces, between steps of both close-packed sorts.", "method": "Plane-wave PAW DFT in VASP 6.6.1, with its usual datasets at 450 eV. rev-vdW-DF2 made the structures, from the proposals of the learned potential PET-MAD. RPBE, BEEF-vdW and r²SCAN+rVV10 are single points on those, with all lengths scaled to each one's own lattice. The face is an ideal one, in a small cell with no other defect, and energies are electronic unless they say otherwise. The slab is Ru78, 9.6 Å thick with its lowest 21 atoms held, in a cell of 1.01 nm² by 23.3 Å. Its k-mesh is 2×3 shifted for structures and 3×4 shifted for energies, which are extrapolated from a Gaussian smearing of 0.2 eV, and have a dipole correction. The slab's runs have no spin, and each state was tested for a magnet from one start in rev-vdW-DF2. Against rev-vdW-DF2's, lengths are +0.9% in RPBE, +0.8% in BEEF-vdW, -0.3% in r²SCAN+rVV10. The guest is counted from solid Hf, and the atom that it replaces from solid Ru.", "search": "One Ru atom was replaced in each of 4 of its planes. At each site, PET-MAD relaxed 32 starts up to 1.5 Å off the site, and DFT the lowest one or two that stayed within 2.4 Å of it and left the other atoms on theirs. Any structure in which whole planes of the film had slid was set aside, even if lower, since these values are for the unfaulted film. The guest may be lower between the atoms, on top of the face, or where a neighbour has filled the site, none of which is sought here, and nor is any barrier.", "known_errors": ["Our check against measurements, mostly quoted ones, had only lone atoms in pure metals, with no halogen and only two on a lattice site. It added the interstitials' zero-point energies. For the deepest H's energy against the enthalpy of solution in the bulk, in 14 cases (H), rev-vdW-DF2 was off by a mean 0.11 eV (24% of their mean size), and by 21% in the changes between them, which met our mark. The first figure is 42% in RPBE, 52% in BEEF-vdW and 23% in r²SCAN+rVV10. For the face's state against the deepest, beside the enthalpy of segregation, in 15 cases (C, S, Si and H), rev-vdW-DF2 was off by a mean 0.29 eV (23% of their mean size), and by 56% in the changes between them, which missed our mark. The first figure is 25% in RPBE, 25% in BEEF-vdW and 30% in r²SCAN+rVV10. Those on a lattice site were off by 0.70 eV (50%) and 0.75 eV (79%), against measurements that we had marked beforehand as weak.", "In random samples, the differences between a case's states and tops moved by a mean 0.01 eV (1% of their mean size) and at most 0.10 eV, in 174 cases, with two more k-points each way in rev-vdW-DF2. Lone atoms' formation energies then moved by a mean 0.01 eV (1% of their mean size) and at most 0.14 eV, in 171 cases. The Bader charges' grid wasn't tested.", "Our DFT code, a second code with its own datasets, differed on the energies between states and tops by a mean 0.02 eV (1% of their mean size) and at most 0.14 eV, in 122 cases, and in r²SCAN+rVV10 by a mean 0.02 eV (1% of their mean size) and at most 0.15 eV, in 122 cases. It didn't repeat the formation energies.", "On lattice sites, a larger slab moved those differences in rev-vdW-DF2 by a mean 0.11 eV (13% of their mean size) and at most 0.53 eV, in 18 cases, and the formation energies by a mean 0.09 eV (5% of their mean size) and at most 0.59 eV, in 20 cases.", "Between the atoms, a larger slab moved those differences in rev-vdW-DF2 by a mean 0.08 eV (4% of their mean size) and at most 0.37 eV, in 9 cases, and the formation energies by a mean 0.05 eV (4% of their mean size) and at most 0.20 eV, in 9 cases.", "With three times the starts, on the same potential, 1 of 119 states and 1 of 15 tops were new or over 0.05 eV lower."], "sites": [{"site_under_the_outermost_atoms_Å": 0.0, "the_guest_lies": "in the site", "formation_energy_eV": {"rev-vdW-DF2": -1.86, "RPBE": -1.63, "BEEF-vdW": -1.65, "r²SCAN+rVV10": -1.93, "range": "0.30 eV, 17% of their mean size", "signs": "agree"}, "energy_over_that_at_3.9_Å_eV": {"rev-vdW-DF2": -0.95, "RPBE": -0.77, "BEEF-vdW": -0.7, "r²SCAN+rVV10": -0.93, "range": "0.25 eV, 30% of their mean size", "signs": "agree"}, "in_rev-vdW-DF2": {"move_off_the_site_Å": 0.24, "height_over_the_clean_face's_outermost_atoms_Å": 0.19, "nearest_neighbours_Å": {"Ru": [2.68, 2.68, 2.71, 2.77, 2.77, 2.85, 2.85]}, "bader_charge_e": 1.25, "largest_move_of_a_film_atom_Å": 0.07, "it_and_its_neighbours_Å": "Hf 0.00 0.00 0.19; Ru -1.56 1.21 -1.61; Ru -1.27 -1.52 -1.61; Ru 0.81 0.09 -2.39; Ru 0.45 -2.73 0.02; Ru -0.14 2.76 0.02; Ru 2.45 -1.12 -0.74; Ru 2.15 1.62 -0.75"}}, {"site_under_the_outermost_atoms_Å": 0.8, "the_guest_lies": "in the site", "formation_energy_eV": {"rev-vdW-DF2": -1.82, "RPBE": -1.65, "BEEF-vdW": -1.68, "r²SCAN+rVV10": -1.92, "range": "0.27 eV, 15% of their mean size", "signs": "agree"}, "energy_over_that_at_3.9_Å_eV": {"rev-vdW-DF2": -0.91, "RPBE": -0.79, "BEEF-vdW": -0.73, "r²SCAN+rVV10": -0.92, "range": "0.19 eV, 23% of their mean size", "signs": "agree"}, "in_rev-vdW-DF2": {"move_off_the_site_Å": 0.36, "height_over_the_clean_face's_outermost_atoms_Å": -0.41, "nearest_neighbours_Å": {"Ru": [2.69, 2.69, 2.77, 2.77, 2.8, 2.8, 2.85, 2.86, 2.86]}, "bader_charge_e": 1.36, "largest_move_of_a_film_atom_Å": 0.07, "it_and_its_neighbours_Å": "Hf 0.00 0.00 -0.41; Ru -2.41 1.10 0.02; Ru -2.12 -1.61 0.01; Ru 2.27 -1.15 -1.50; Ru 1.98 1.61 -1.50; Ru -0.42 2.74 -0.75; Ru 0.18 -2.77 -0.75; Ru 0.63 0.07 -3.19; Ru -1.68 1.17 -2.41; Ru -1.39 -1.51 -2.41"}}, {"site_under_the_outermost_atoms_Å": 2.3, "the_guest_lies": "in the site", "formation_energy_eV": {"rev-vdW-DF2": -1.13, "RPBE": -1.07, "BEEF-vdW": -1.18, "r²SCAN+rVV10": -1.27, "range": "0.20 eV, 17% of their mean size", "signs": "agree"}, "energy_over_that_at_3.9_Å_eV": {"rev-vdW-DF2": -0.22, "RPBE": -0.21, "BEEF-vdW": -0.23, "r²SCAN+rVV10": -0.27, "range": "0.06 eV, 26% of their mean size", "signs": "agree"}, "in_rev-vdW-DF2": {"move_off_the_site_Å": 0.05, "height_over_the_clean_face's_outermost_atoms_Å": -2.24, "nearest_neighbours_Å": {"Ru": [2.59, 2.59, 2.64, 2.72, 2.73, 2.76, 2.76, 2.77, 2.77, 2.77, 2.8, 2.8]}, "bader_charge_e": 1.44, "largest_move_of_a_film_atom_Å": 0.14, "it_and_its_neighbours_Å": "Hf 0.00 0.00 -2.24; Ru 0.16 -1.41 -0.07; Ru -0.15 1.41 -0.07; Ru 2.22 0.24 -0.83; Ru -1.63 1.21 -4.06; Ru -1.33 -1.53 -4.06; Ru -0.27 2.74 -2.27; Ru 0.33 -2.74 -2.27; Ru 2.09 1.61 -3.08; Ru 2.39 -1.13 -3.08; Ru 0.76 0.08 -4.91; Ru -2.09 -1.63 -1.35; Ru -2.40 1.14 -1.35"}}, {"site_under_the_outermost_atoms_Å": 3.9, "the_guest_lies": "in the site", "formation_energy_eV": {"rev-vdW-DF2": -0.9, "RPBE": -0.86, "BEEF-vdW": -0.95, "r²SCAN+rVV10": -1.0, "range": "0.14 eV, 15% of their mean size", "signs": "agree"}, "in_rev-vdW-DF2": {"move_off_the_site_Å": 0.07, "height_over_the_clean_face's_outermost_atoms_Å": -3.82, "nearest_neighbours_Å": {"Ru": [2.68, 2.74, 2.74, 2.74, 2.74, 2.75, 2.75, 2.76, 2.76, 2.76, 2.76, 2.77]}, "bader_charge_e": 1.43, "largest_move_of_a_film_atom_Å": 0.14, "it_and_its_neighbours_Å": "Hf 0.00 0.00 -3.82; Ru 2.23 0.24 -2.34; Ru -0.20 1.35 -1.44; Ru -1.66 1.19 -5.64; Ru 0.09 -1.37 -1.44; Ru -1.37 -1.52 -5.65; Ru -0.34 2.73 -3.86; Ru 0.25 -2.74 -3.86; Ru -2.12 -1.60 -3.07; Ru -2.42 1.10 -3.07; Ru 2.07 1.61 -4.69; Ru 2.37 -1.13 -4.69; Ru 0.71 0.08 -6.49"}}], "run_times": ["rev-vdW-DF2 single points on a crystal at several volumes in VASP, 2 runs (2 atoms): 280 to 370 s each on 16 vCPUs (AMD EPYC, Intel Xeon).", "RPBE single points on a crystal at several volumes in VASP, 2 runs (2 atoms): 37 to 45 s each on 16 vCPUs (AMD EPYC).", "BEEF-vdW single points on a crystal at several volumes in VASP, 2 runs (2 atoms): 384 to 448 s each on 16 vCPUs (AMD EPYC).", "r²SCAN+rVV10 single points on a crystal at several volumes in VASP, 2 runs (2 atoms): 132 to 334 s each on 16 vCPUs (AMD EPYC, Intel Xeon).", "a search with the learned potential PET-MAD, 5 runs (78 atoms): 42 to 61 s each on 16 vCPUs (AMD EPYC, Intel Xeon).", "rev-vdW-DF2 relaxation of a slab in VASP, with the learned potential PET-MAD choosing the steps, 6 runs (78 atoms): 1,566 to 2,507 s each on 16 vCPUs (AMD EPYC, Intel Xeon).", "rev-vdW-DF2 single point on a slab in VASP, with Bader's charges by critic2, 5 runs (78 atoms): 1,188 to 2,214 s each on 16 vCPUs (AMD EPYC).", "RPBE, BEEF-vdW and r²SCAN+rVV10 single points on a slab in VASP, 5 runs (78 atoms): 6,548 to 9,181 s each on 16 vCPUs (AMD EPYC, Intel Xeon).", "rev-vdW-DF2 test for spin in VASP, 5 runs (78 atoms): 2,540 to 6,024 s each on 16 vCPUs (AMD EPYC, Intel Xeon)."]}